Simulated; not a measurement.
{"formula": "Mg3(AsO4)2", "space_group": "P2_1/c", "property": "electric field gradients and quadrupole couplings", "method": {"name": "r²SCAN", "program": "dft", "known_error": "In our tests on 74 crystals, 83 quadrupole couplings of various elements lay typically 10% from the measured ones, and within 25% four times in five, though small ones can be far off."}, "notes": ["The gradients are for atoms at rest. Vzz is the tensor's principal value of largest size. A coupling is the size of eQVzz/h, for the isotope's tabulated quadrupole moment Q (Stone, IAEA, INDC(NDS)-0833, 2021). A site's number counts its element's sites in the structure's order.", "The remaining notes are on the crystal's structure and ground state.", "The gap in r²SCAN is typically 20 to 30% too narrow, by our tests."], "caution": "The crystal's structure or ground state is in some doubt; see the notes after the results.", "values": {"sites": {"Mg1": {"Vzz_1e21_V_per_m2": -0.99, "asymmetry": 0.13, "isotope": "25Mg", "quadrupole_coupling_size_MHz": 4.78, "highest_NQR_line_MHz": 1.43}, "Mg2": {"Vzz_1e21_V_per_m2": 1.25, "asymmetry": 0.27, "isotope": "25Mg", "quadrupole_coupling_size_MHz": 6.02, "highest_NQR_line_MHz": 1.78}, "As": {"Vzz_1e21_V_per_m2": -3.45, "asymmetry": 0.76, "Vzz_axis": "at 20° to its shortest bond (to O)", "isotope": "75As", "quadrupole_coupling_size_MHz": 25.9, "highest_NQR_line_MHz": 14.2}, "O1": {"Vzz_1e21_V_per_m2": 12.8, "asymmetry": 0.19, "isotope": "17O", "quadrupole_coupling_size_MHz": 7.95, "highest_NQR_line_MHz": 2.37}, "O2": {"Vzz_1e21_V_per_m2": 12.2, "asymmetry": 0.3, "isotope": "17O", "quadrupole_coupling_size_MHz": 7.54, "highest_NQR_line_MHz": 2.22}, "O3": {"Vzz_1e21_V_per_m2": 12.4, "asymmetry": 0.1, "isotope": "17O", "quadrupole_coupling_size_MHz": 7.66, "highest_NQR_line_MHz": 2.29}, "O4": {"Vzz_1e21_V_per_m2": 13.1, "asymmetry": 0.31, "isotope": "17O", "quadrupole_coupling_size_MHz": 8.12, "highest_NQR_line_MHz": 2.39}}}, "structure": {"cell": {"a": 5.313, "b": 8.326, "c": 9.012, "beta": 120.39}, "sites": [["Mg", "2a", 0, 0, 0], ["Mg", "4e", 0.0028, 0.1428, 0.6033], ["As", "4e", 0.349, 0.6961, 0.3054], ["O", "4e", 0.1727, 0.6244, 0.7413], ["O", "4e", 0.2014, 0.5654, 0.1403], ["O", "4e", 0.2652, 0.6474, 0.4573], ["O", "4e", 0.2899, 0.199, 0.115]], "relaxed_in": "r²SCAN", "starting_structure": "a calculated one from the Materials Project"}, "ground_state": {"method": "r²SCAN", "program": "dft", "energy_above_hull_meV_per_atom": 7, "magnetic_order": "none"}, "notes_on_the_results": {"notes": ["By Löwdin's projections, As's p orbital along the axis of Vzz holds 0.67 electrons, and the two across it 0.66 each on average. These counts move charge from anions to cations, so they compare only between sites with like neighbours, and to about 0.03 electron. In our tests an imbalance of under 0.2 electron followed the gradient poorly.", "The remaining notes are on the crystal's structure and ground state.", "The crystal lies 7 meV per atom above another structure of this formula, one from the Materials Project in space group I-4."]}, "run_times": {"this_property": ["r²SCAN single point with electric field gradients (26 atoms, 112 k-points): 10 s on 16 vCPUs (AMD EPYC).", "r²SCAN single point (26 atoms, 112 k-points): 15 s on 16 vCPUs (AMD EPYC).", "Together these used 6.7 vCPU-minutes."]}}